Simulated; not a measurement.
{"formula": "InVO4", "space_group": "Cmcm", "property": "point defect", "of": {"defect": "interstitial In"}, "method": {"name": "HSE06 supercell at one k-point, with the atoms held where r²SCAN left them after a search in PBEsol, and corrected for its size", "program": "VASP 6.6.1, with our DFT code for the band gap and the permittivities, and pydefect 0.10.1 for the correction", "known_error": "This sort of defect wasn't checked systematically, but donors' levels deeper than 0.1 eV were 0.3 eV from measured ones on average, and anion vacancies' 0.5 eV."}, "notes": ["Charges from +3 to −1 were calculated, in a supercell of 72 atoms whose images lie 9.6 Å apart. There, at one mean-value k-point, away from Γ, VASP relaxed 13 defect structures with PBEsol, and then, with r²SCAN, the best at each charge that the defect held. A relaxation stops, often at its first step in the second functional, once it is predicted to gain under 4 meV more in the first or 8 meV in the second, and that gain is counted. One that runs out of steps may have up to 50 meV left. The size correction (after Kumagai and Oba) uses a static permittivity of 7.9 to 10.8 by axis.", "Each charge's spin was chosen in PBEsol, at a k-point that splits degenerate levels, so a higher one may be the true one. Only its likeliest places were calculated, so a lower one may have been missed. Only the nearest neighbours are listed, so longer bonds may be left out.", "In such a compound of V, HSE06's gap may be too wide as well as too narrow, and the levels' depths err with it.", "The remaining notes are on the crystal's structure and ground state.", "In our tests on thirteen oxides of pentavalent V, the gap in r²SCAN was from 13% narrower than the measured one to 30% wider, and more often wider."], "caution": "Some of these results are doubtful; see the notes after them.", "structure": {"cell": {"a": 5.745, "b": 8.523, "c": 6.645}, "sites": [["In", "4a", 0, 0, 0], ["V", "4c", 0, 0.3599, 0.25], ["O", "8f", 0, 0.248, 0.0458], ["O", "8g", 0.2431, 0.9752, 0.25]], "relaxed_in": "r²SCAN", "starting_structure": "a measured one from the Crystallography Open Database"}, "values": {"host_band_gap_eV": 4.71, "stable_charges": [3, 2, -1], "transition_levels": [{"charges": "+3/+2", "above_valence_band_eV": 2.2, "below_conduction_band_eV": 2.51}, {"charges": "+2/-1", "above_valence_band_eV": 3.39, "below_conduction_band_eV": 1.32}]}, "ground_state": {"method": "r²SCAN", "program": "our DFT code", "energy_above_hull_meV_per_atom": 0, "magnetic_order": "none"}, "notes_on_the_results": {"notes": ["VASP then ran HSE06 on five of the defect's structures and on the perfect cell, with the atoms held. Those are the states that were stable in r²SCAN or might become so, and the hybrid hasn't tested any other charge. The valence-band top is the perfect cell's highest level, moved by r²SCAN's step from its k-point to the true top, and the gap of 4.7 eV is HSE06's by our DFT code.", "As the Fermi level rises through the gap, the defect's charge goes from +3 to +2, then −1. (+3/+2) lies 2.20 eV above the valence-band top and 2.51 eV below the conduction-band bottom. (+2/−1) lies 3.39 eV above the valence-band top and 1.32 eV below the conduction-band bottom. It takes more than one electron at once (negative U), and there the charge +1 lies 0.79 eV higher and 0 lies 1.47 eV higher.", "Counting from the valence-band top, the study from r²SCAN's energies, in the same gap, has (+3/+2) at 2.47 eV; (+2/+1) at 3.56 eV; (+1/−1) at 3.88 eV.", "At a charge of +3, it has 6 O at 2.05 to 2.40 Å. At a charge of +2, with one unpaired electron and 88% of the atoms' spin on one V, it has 6 O at 2.07 to 2.52 Å. At a charge of −1, with two unpaired electrons and 94% of the atoms' spin on four V, it has 5 O at 2.04 to 2.42 Å.", "At a charge of −1, HSE06 leaves a force of 1.0 eV/Å, net of any in the perfect cell, on an atom, so that state might gain up to some tenths of an eV by relaxing."]}, "run_times": {"this_property": ["Our DFT code, r²SCAN single point (12 atoms, 60 k-points): 9 s on 4 vCPUs (Intel Xeon Platinum 8375C).", "Our DFT code, HSE06 single point with band energies (12 atoms, 45 k-points, bands at 1 k-point): 47 s on 16 vCPUs (Intel Xeon).", "Our DFT code, r²SCAN single point with band energies (12 atoms, 180 k-points, bands at 4 k-points): 18 s on 4 vCPUs (Intel Xeon).", "Our DFT code, r²SCAN DFPT Γ-point phonons, permittivity and Born charges with their ground state (12 atoms, 60 k-points, further k-points of its own for the field's response): 28 s on 16 vCPUs (AMD EPYC).", "pydefect, finite-size charge corrections, 21 runs: 2 to 3 s each on 4 vCPUs, summing to 54 s.", "Its runs, timed or not, include those on the perfect crystal, and the semilocal search for the defect's structures."]}}